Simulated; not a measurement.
{"formula": "Sr6Au3Zn", "space_group": "P2_1/m", "property": "orbital make-up of the electronic states", "method": {"name": "r²SCAN, with Löwdin's projections of the states", "program": "our DFT code", "known_error": "In our tests on 61 crystals, our DFT code and VASP agreed within 0.05 eV on a centre and 1 point on a share nine times in ten, but another choice of orbitals often changes a share by 10 to 60% of itself, and typically moves a centre by 0.1 eV, or by 0.3 for an early metal's d and 0.7 for a metal's p."}, "notes": ["Our DFT code projects the states on free atoms' orbitals, made orthogonal by Löwdin's method, and our own script averages over energy, so counts and shares are approximate.", "A shell's centre is the mean energy of the middle 80% of its filled states, over all its element's atoms, and its marks are the means around their 10% and 90% points. Its count includes its share of the bonds, so a formally empty shell has one too.", "In our tests against measurement (in arXiv:1505.05245 and arXiv:2007.11150), r²SCAN put the d states of Zn and Cd 1.6 to 3.2 eV too high.", "Energies are from the Fermi level, and states are counted down to −12 eV, or −17 for Zn 3d. A shell may have gaps between its marks, so its centre is a mean and needn't be a level. Weight in a distant band can pull a mark far out, and the centre too.", "Densities of states are of both spins, and are converged to about 5%, except beside narrow peaks and in dips. Those at the Fermi level are averaged over about 0.1 eV, so beside a steep edge they take in its tail.", "The rest of the states lies in shells that aren't named, such as most elements' outer s, or in no orbital, as between the atoms. Most metals' empty p shells aren't projected on, so their neighbours' counts and shares take in part of that weight.", "The empty d shell of Sr is projected on for the shares, and not for the counts.", "The d shell of Sr is wide enough to take in part of the neighbours' states, so its weight at the Fermi level can be too high.", "These states are calculated without spin–orbit coupling, which would split Au 5d."], "values": {"filled_shells": {"Au 5d": {"electrons_per_atom": 9.9, "centre_eV": -4.72, "lower_mark_eV": -5.2, "upper_mark_eV": -4.2}, "Zn 3d": {"electrons_per_atom": 10.0, "centre_eV": -7.38, "lower_mark_eV": -7.4, "upper_mark_eV": -7.3}}, "states_at_the_fermi_level_per_eV_per_atom": 0.66, "mean_states_per_eV_per_atom_in_ranges_from_the_fermi_level": {"−1.5 to 0 eV": 0.5, "−0.3 to 0 eV": 0.68, "0 to 0.3 eV": 0.72, "0 to 1.5 eV": 0.94}, "shares_at_the_fermi_level_percent": {"Sr 4d": 63, "Au 5d": 1, "the rest": 36}, "states_at_the_fermi_level_per_eV_per_atom_of_its_element": {"Sr 4d": 0.69, "Au 5d": 0.033, "Zn 3d": 0.005}}, "structure": {"cell": {"a": 11.745, "b": 4.533, "c": 14.41, "beta": 111.81}, "sites": [["Sr", "2e", 0.0149, 0.25, 0.3902], ["Sr", "2e", 0.0637, 0.25, 0.9074], ["Sr", "2e", 0.3893, 0.25, 0.5799], ["Sr", "2e", 0.6589, 0.25, 0.9075], ["Sr", "2e", 0.6596, 0.25, 0.1956], ["Sr", "2e", 0.7491, 0.25, 0.6776], ["Au", "2e", 0.1636, 0.25, 0.1539], ["Au", "2e", 0.4116, 0.25, 0.9696], ["Au", "2e", 0.809, 0.25, 0.4774], ["Zn", "2e", 0.4151, 0.25, 0.2725]], "relaxed_in": "r²SCAN", "starting_structure": "a calculated one from the Alexandria database"}, "ground_state": {"method": "r²SCAN", "program": "our DFT code", "energy_above_hull_meV_per_atom": 62, "magnetic_order": "none"}, "notes_on_the_results": {"notes": ["Within 1.5 eV of the Fermi level the density of states, per eV and atom and averaged over about 0.1 eV, is highest (1.27) at +1.05 eV. Within 1.5 eV of the Fermi level it is lowest (0.36) at −1.00 eV."]}, "run_times": {"this_property": ["Our DFT code, r²SCAN single point with density of states, 2 runs (20 atoms, 96 k-points, 450-point k-mesh for the density of states): 3.2 to 4.1 min each on 16 vCPUs (Intel Xeon).", "Of these, the runs added for the analysis of the shells (methods run: r²SCAN) used 66 vCPU-minutes.", "Of these, the runs added for the analysis of the Fermi level (methods run: r²SCAN) used 51 vCPU-minutes.", "A calculation may also rest on runs that weren't added for it."]}}